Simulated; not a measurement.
{"formula": "Sc3Au2Ga4", "space_group": "C2/m", "property": "relaxed structure and formation energy", "method": {"name": "r²SCAN", "program": "our DFT code", "known_error": "On alloys and other crystals with few anions or none in our tests, it missed measured formation enthalpies by 0.05 eV per atom and volumes by 1.5% on average. Its competing phases and elements may have used any of our builds. Put on one zero, their energies agreed within 0.13 meV per atom in nine of ten, but about one magnetic run in fifty ended in another state."}, "notes": ["A learned potential took the relaxation's first steps, and DFT finished it. No distortion of lower symmetry was looked for, except any that an order of spins or orbitals brings, so the crystal may be unstable against one.", "The values with spin–orbit coupling rest on a further run, with no atom moved. All the others leave it out. In our tests on six compounds, our DFT code and VASP differed by 0.01 eV per atom on average in the coupling's effect on the formation energy.", "The hull is built from a list of measured and predicted phases of these elements, in the same method. Most of those were relaxed by a learned potential and then loosely by DFT, which in a few left the potential's cell as it was.", "In our tests the cohesive energies of 22 transition metals missed by 0.4 eV per atom on average, and a compound carries its elements' errors in proportion.", "The states at the Fermi level are averaged over about 0.1 eV.", "A label such as Sc1 counts that element's sites, in the structure's order.", "The formation energy is relative to hcp Sc (ferromagnetic in r²SCAN, unlike the real metal; the moments lower that metal by about 40 meV per Sc atom), fcc Au and α-Ga.", "Our list of phases has no other structure of this formula, so none was compared."], "structure": {"cell": {"a": 10.125, "b": 4.373, "c": 8.155, "beta": 115.04}, "sites": [["Sc", "2a", 0, 0, 0], ["Sc", "4i", 0.3287, 0, 0.342], ["Au", "4i", 0.3936, 0, 0.7267], ["Ga", "4i", 0.0284, 0, 0.3652], ["Ga", "4i", 0.2543, 0, 0.9227]], "relaxed_in": "r²SCAN", "before_relaxation": {"source": "a calculated one from the Alexandria database", "space_group": "C2/m", "cell": {"a": 10.141, "b": 4.436, "c": 8.245, "beta": 116.05}, "sites": [["Sc", "2a", 0, 0, 0], ["Sc", "4i", 0.3312, 0, 0.3386], ["Au", "4i", 0.3915, 0, 0.7251], ["Ga", "4i", 0.0342, 0, 0.3697], ["Ga", "4i", 0.2561, 0, 0.9251]]}}, "values": {"formation_energy_eV_per_atom": -0.742, "energy_above_hull_meV_per_atom": 16, "cohesive_energy_eV_per_atom": 4.11, "band_gap_eV": 0.0, "states_at_fermi_level_per_eV_per_atom": 0.43, "unenhanced_sommerfeld_coefficient_mJ_per_K2_per_mol_of_atoms": 1.0, "density_g_per_cm3": 8.2, "volume_Å3_per_atom": 18.17, "magnetic_order": "none", "formation_energy_with_spin_orbit_eV_per_atom": -0.759, "band_gap_with_spin_orbit_eV": 0.0, "states_at_fermi_level_with_spin_orbit_per_eV_per_atom": 0.41, "dimensions_of_bonding": 3, "is_polar": false, "nearest_neighbours_Å": {"Ga–Ga": 2.5, "Au–Ga": 2.54, "Sc–Ga": 2.87, "Sc–Au": 2.92}, "neighbours": {"Sc1": "8 Ga (2 at 2.87, 2 at 2.90 and 4 at 3.17 Å), 4 Au at 2.98 Å and 2 Sc at 3.32 Å", "Sc2": "4 Au (1 at 2.92, 2 at 3.02 and 1 at 3.09 Å), 8 Ga at 2.93 to 3.17 Å and 2 Sc at 3.32 and 3.33 Å", "Au": "3 Ga at 2.54 Å and 6 Sc at 2.92 to 3.09 Å", "Ga1": "2 Ga at 2.50 and 2.83 Å, 2 Au at 2.54 Å and 6 Sc at 2.87 to 3.13 Å", "Ga2": "1 Au at 2.54 Å, 3 Ga (2 at 2.54 and 1 at 2.83 Å) and 6 Sc (1 at 2.90, 2 at 2.93 and 3 at 3.17 Å)"}, "lowest_mixture_of_other_formulas": [{"formula": "Sc2AuGa3", "space_group": "P3m1", "share_of_atoms": 0.667, "formation_energy_eV_per_atom": -0.734, "structure_is_by_analogy": true}, {"formula": "ScAuGa", "space_group": "Imm2", "share_of_atoms": 0.333, "formation_energy_eV_per_atom": -0.805, "structure_is_by_analogy": true}], "energy_above_that_mixture_meV_per_atom": 16}, "notes_on_the_results": {"notes": ["The relaxed crystal is itself among the listed phases, one from OQMD.", "No lower state came from starting with parallel or opposed spins."]}, "run_times": {"relaxation_and_ground_state": ["The learned potential PET-MAD, first guess at the structure, which DFT may not use (9 atoms): 15 s on 4 vCPUs (AMD EPYC).", "Our DFT code, r²SCAN single point, 10 runs (9 atoms): from 9 s (192 k-points, light settings) to 33 s (192 k-points, spin-polarised, light settings) on 4 vCPUs (AMD EPYC), summing to 3.1 min.", "Our DFT code, r²SCAN single point, 4 runs: from 12 s (9 atoms, 576 k-points) to 26 s (18 atoms, 96 k-points, spin-polarised, light settings) on 16 vCPUs (AMD EPYC), summing to 77 s.", "Our DFT code, r²SCAN relaxation (9 atoms, 240 k-points, 5 steps): 7 s on 16 vCPUs (AMD EPYC).", "Our DFT code, r²SCAN single point with band energies (9 atoms, 288 k-points, bands at 386 k-points): 14 s on 16 vCPUs (AMD EPYC).", "Our DFT code, r²SCAN single point with density of states (9 atoms, 120 k-points, 960-point k-mesh for the density of states): 14 s on 16 vCPUs (AMD EPYC).", "Our DFT code, r²SCAN+SOC single point with density of states (9 atoms, 120 k-points, 960-point k-mesh for the density of states): 30 s on 16 vCPUs (AMD EPYC).", "Together these used 51 vCPU-minutes."]}}